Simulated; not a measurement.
{"formula": "K3MnO3", "space_group": "P2_1/c", "property": "electric field gradients and quadrupole couplings", "method": {"name": "r²SCAN+U (U = 1.7 eV on Mn)", "program": "dft", "known_error": "In our tests on 74 crystals, none a known magnet or with a U, 83 quadrupole couplings lay typically 10% from the measured ones, but small ones can be far off, and in four salts with nearly degenerate d orbitals Fe's Mössbauer splittings were mostly 1.6 to 3 times too large."}, "notes": ["The gradients are for atoms at rest. Vzz is the tensor's principal value of largest size. A coupling is the size of eQVzz/h, for the isotope's tabulated quadrupole moment Q (Stone, IAEA, INDC(NDS)-0833, 2021). A site's number counts its element's sites in the structure's order.", "The gradients are those of the magnetic state, whose order, uneven filling of the orbitals or slight distortion can give a site a gradient or an asymmetry that the structure's symmetry forbids. Where it makes a site's atoms differ, the largest is given. An NQR line leaves out the hyperfine field of that order, which would split it.", "The remaining notes are on the crystal's structure and ground state.", "In our tests on oxides, the gap in r²SCAN with a U missed measured ones by 0.5 eV on average, and was about as often too wide as too narrow.", "r²SCAN+U can choose the wrong magnetic order, or give one to a crystal that really has none."], "caution": "Some of these results are doubtful; see the notes after them.", "values": {"sites": {"K1": {"Vzz_1e21_V_per_m2": -4.35, "asymmetry": 0.14, "isotope": "39K", "quadrupole_coupling_size_MHz": 6.34, "highest_NQR_line_MHz": 3.18}, "K2": {"Vzz_1e21_V_per_m2": 2.86, "asymmetry": 0.68, "isotope": "39K", "quadrupole_coupling_size_MHz": 4.16, "highest_NQR_line_MHz": 2.23}, "K3": {"Vzz_1e21_V_per_m2": 1.5, "asymmetry": 0.55, "isotope": "39K", "quadrupole_coupling_size_MHz": 2.19, "highest_NQR_line_MHz": 1.15}, "Mn": {"Vzz_1e21_V_per_m2": 4.68, "asymmetry": 0.2, "Vzz_axis": "at 78° to its shortest bond (to O)", "isotope": "55Mn", "quadrupole_coupling_size_MHz": 37.3, "highest_NQR_line_MHz": 11.1}, "O1": {"Vzz_1e21_V_per_m2": -3.2, "asymmetry": 0.23, "isotope": "17O", "quadrupole_coupling_size_MHz": 1.98, "highest_NQR_line_MHz": 0.588}, "O2": {"Vzz_1e21_V_per_m2": 4.96, "asymmetry": 0.93, "isotope": "17O", "quadrupole_coupling_size_MHz": 3.07, "highest_NQR_line_MHz": 0.821}, "O3": {"Vzz_1e21_V_per_m2": 4.99, "asymmetry": 0.54, "isotope": "17O", "quadrupole_coupling_size_MHz": 3.09, "highest_NQR_line_MHz": 0.881}}}, "structure": {"cell": {"a": 6.605, "b": 11.461, "c": 6.721, "beta": 96.14}, "sites": [["K", "4e", 0.0218, 0.2245, 0.0789], ["K", "4e", 0.3481, 0.5117, 0.6424], ["K", "4e", 0.4726, 0.2108, 0.4958], ["Mn", "4e", 0.1577, 0.5039, 0.1593], ["O", "4e", 0.1096, 0.0748, 0.4021], ["O", "4e", 0.275, 0.1195, 0.8076], ["O", "4e", 0.3012, 0.6281, 0.2829]], "relaxed_in": "r²SCAN+U (U = 1.7 eV on Mn)", "starting_structure": "a measured one from the Crystallography Open Database"}, "ground_state": {"method": "r²SCAN+U", "program": "dft", "energy_above_hull_meV_per_atom": 0, "magnetic_order": "antiferromagnetic"}, "notes_on_the_results": {"notes": ["By Löwdin's projections, Mn's d orbitals hold 5.16 electrons, and dxy + dx²−y² − (dxz + dyz)/2 − dz² is −0.30, with z along the axis of Vzz. These counts move charge from anions to cations, so they compare only between sites with like neighbours, and to about 0.03 electron. A positive imbalance makes Vzz more positive, but uneven p orbitals, which aren't counted, often outweigh it.", "Where the asymmetry is near 1, Vzz's sign and axis say little.", "The remaining notes are on the crystal's structure and ground state.", "The electrons with a U may settle in several states, and this is the lowest that a search found in this cell."]}, "run_times": {"this_property": ["r²SCAN+U single point with electric field gradients (28 atoms, 90 k-points, spin-polarised): 89 s on 16 vCPUs (AMD EPYC).", "r²SCAN+U single point (28 atoms, 90 k-points, spin-polarised): 2.8 min on 16 vCPUs (AMD EPYC).", "Together these used 69 vCPU-minutes."]}}